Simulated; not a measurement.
{"formula": "RuAlSi", "space_group": "P-1", "property": "plasma frequency and Fermi velocity", "method": {"name": "r²SCAN", "program": "The DFT code and BoltzTraP2 26.3.1", "known_error": "In our tests on 28 metals, its plasma frequencies missed the measured ones by 13% in the median and were mostly too high, most of all in the magnets Fe and FeSn, at 1.7 and 2.6 times the measured."}, "notes": ["BoltzTraP2 interpolated the bands from 1568 irreducible k-points. The sums over the Fermi surface are at 300 K, without spin–orbit coupling. The plasma frequency is Drude's, unscreened. All electrons are taken to have one mean free path λ, which isn't calculated. Correlations that make electrons heavier are left out."], "values": {"plasma_frequency_eV": 1.76, "rms_fermi_velocity_1e5_m_per_s": 4.03, "resistivity_times_mean_free_path_1e-16_ohm_m2": 73.9, "lowest_plasma_frequency_eV": 1.51, "highest_plasma_frequency_eV": 1.98, "resistivity_times_mean_free_path_along_best_axis_1e-16_ohm_m2": 64.0, "resistivity_times_mean_free_path_along_worst_axis_1e-16_ohm_m2": 91.4}, "structure": {"cell": {"a": 4.481, "b": 4.5, "c": 4.554, "alpha": 94.29, "beta": 94.62, "gamma": 119.48}, "sites": [["Ru", "2i", 0.2228, 0.2159, 0.2737], ["Al", "2i", 0.1148, 0.4443, 0.7608], ["Si", "2i", 0.4322, 0.1142, 0.7583]], "relaxed_in": "r²SCAN", "starting_structure": "a calculated one from the Alexandria database"}, "ground_state": {"method": "r²SCAN", "program": "dft", "energy_above_hull_meV_per_atom": 101, "magnetic_order": "none"}, "notes_on_the_results": {"notes": ["The plasma frequency is 1.98 eV at 19° from [11−1], 1.76 at 13° from [1−10] and 1.51 at 22° from [111], with a root mean square of 1.76. On their own k-mesh, these sums have 0.096 states per eV and atom at the Fermi level.", "The resistivity times λ is 64.0 × 10⁻¹⁶ Ω m² at 14° from [1−10], 71.1 at 22° from [11−1] and 91.4 at 18° from [111], with a harmonic mean of 73.9."]}, "run_times": {"this_property": ["r²SCAN single point with band energies, 3 runs (6 atoms, 693 k-points): from 5 s (bands at 320 k-points) to 7 s (bands at 1,568 k-points) on 16 vCPUs (AMD EPYC), summing to 18 s.", "BoltzTraP2, band interpolation and Boltzmann transport, 2 runs (6 atoms, 2 bands): 3 s (552 irreducible k-points) and 7 s (1,568 irreducible k-points) on 4 vCPUs (Intel Xeon).", "Together these used 5.5 vCPU-minutes."]}}